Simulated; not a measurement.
{"property": "capture of carriers at a defect's level", "host": "β-Ga₂O₃", "formula": "Ga2O3", "space_group": "C2/m", "defect": "Cl on a site of O next to N on a site of O", "symbol": "Cl_O–N_O", "level": "(+1/0)", "lies_on": "site 1 of O's 3 kinds (3 Ga at a mean 1.91 Å in the crystal) and site 2 of O's 3 kinds (4 Ga at a mean 2.01 Å in the crystal)", "method": "Every value is calculated by DFT, and not measured, in our plane-wave PAW DFT code. Each is under its method's name: the screened hybrid HSE06; DD-r²SCAN, which is r²SCAN with a share of 1/ε∞ = 0.265 of unscreened exact exchange; the middle-range hybrid HISS; or plain r²SCAN, whose gap is too narrow. The cell has 170 sites, on r²SCAN's lattice, with one mean-value k-point and smooth cutoffs centred on 510 eV (HSE06 and HISS) and 540 eV (DD-r²SCAN and r²SCAN). Each charge's start came from a search of many sites, shapes and spins in r²SCAN and HSE06, on an earlier build. HSE06 relaxed those starts. To find two states that a downhill path joins, one charge's structure is then given the other charge and relaxed. Each method relaxed both states at those spins, and followed each along the line through the minima, with closed shells kept unpolarised. Lower electronic states were searched for at both minima's structures, and not at the other points. The points take a looser SCF tolerance than the default, which moved a test's energy by under 0.2 meV. Where the carrier leaves its orbital on the defect, the difference of the two curves is extended as a straight line. Levels have Kumagai and Oba's correction (Phys. Rev. B 89, 195205), and count from that method's own band edges. The ions beyond the cell are added, as a second vibration that a point charge displaces, to the relaxation energies, Huang–Rhys factors, light, barriers and cross-sections. Cross-sections follow Alkauskas, Yan and Van de Walle (Phys. Rev. B 90, 075202), on each method's anharmonic curves. All take HSE06's electron–phonon coupling with the bands within 26 meV of the edge, uncorrected for the cell's charge, and a point charge's Sommerfeld factor at HSE06's harmonic mean mass. That analysis is by our own code. There is no spin–orbit coupling, dispersion term, vibrational entropy or narrowing of the gap by vibrations.", "lab_check": {"result": "This kind missed most of the marks that were set before it was compared with measurements. Only its levels passed. The figures are HSE06's, mostly for Si, Ge and GaN, and no gate oxide or silicon nitride was checked.", "levels": "Passed in HSE06 and DD-r²SCAN, and missed in the other two. 55 of 57 were found, and missed by 0.13 eV on average (10% of the gap), and by up to 0.67. DD-r²SCAN's missed by 0.13, HISS's by 0.18 and r²SCAN's by 0.28. Differences within a host missed by 0.14 eV, which is 90% of their mean size, though those over 0.2 eV had the right sign in 93% of pairs. The only three in oxides (Ga₂O₃ and ZnO) were all about 0.4 eV too shallow (34 to 71% of their depth). HSE06's gaps of GaN and AlN are 8% too narrow, and the other hybrids' 5 to 16% too wide. Oxides' gaps may be further off.", "relaxation_energies": "Missed. 20 were too large by 0.17 eV on average (53% of the measured mean), as an offset and not a factor, and the other hybrids' were larger still. In GaN about 0.07 eV of that comes from how the measured ones are defined. Changes within a host were good to 28%, and those over 0.1 eV had the right sign in 96% of pairs. Ten phonon energies were 37% too low, largely as they leave out the ions beyond the cell.", "light": "Missed. All 16 energies were too low, by 0.45 eV on average (17%; DD-r²SCAN's missed by 12% and HISS's by 11%) and by up to 1.3 in ZnO, though changes over 0.2 eV within a host all had the right sign. Ten widths in GaN were within 11% on average, but their order was unreliable.", "cross_sections": "Missed badly. 30 of 44 got a value. The 16 that release under three times their relaxation energy were off by a median factor of 10, and by up to 10⁵. The other 14 were off by a median factor of about 6,000, and by up to 10¹⁰ or more, nearly all too low, as were all 7 at attractive centres.", "barriers": "Missed. The cross-sections' own had a value for only 11, which missed by 0.02 eV on average, or as much as their size. Of the 16 classical barriers on the curves, 8 were under 0.1 eV, and the rest were 0.12 to 2.3 eV. So a high barrier or a small cross-section here doesn't show that the real capture is slow."}, "known_error": "A random sample, of 69 levels of 25 defects, was repeated in HSE06 in a cell about twice as large, at one k-point. In gaps over 2 eV the levels moved by 0.3% of the gap on average, the relaxation energies by 1.5% of their mean and the barriers by 5% of theirs. In narrower gaps those were 1.3%, 7% and 27%, the last mostly in a few cases. Cross-sections typically moved under twofold, but at worst by over 10⁵ (in Ge). By the later, fuller set of those repeats, about one in nine distances between the minima, and one in seven Huang–Rhys factors, moved by 10% or more. Searching 26 crossings in all coordinates changed their barriers by about 20% of their mean, and lowered 5 by over 0.1 eV. In a small cell, VASP's HSE06 repeated 172 sums of the two relaxation energies to 0.3% of their mean in the wider gaps, and to 0.5% in the narrower. In one more it ended in another electronic state, and was 55% higher. A barrier that rests on an extended curve is rough. Searching 61 defects again, with three times the random moves, found a lower state at 7 of their 183 stable charges (4%).", "definitions": "Q is the mass-weighted distance along the straight line from the higher charge's minimum (x = 0) to the lower's (x = 1). A charge's relaxation energy is its energy at the other's structure above its own minimum. Its phonon energy is from the cell's curvature along Q about that minimum, and its Huang–Rhys factor counts the phonons in its relaxation. A barrier on the curves is the least classical energy at which the two states meet, with the carrier at its band's edge. Tunnelling or a crossing off the line can make a real activation energy far lower, and a repulsive centre's field adds to it. Marcus's is (released − λ)²/4λ, for the mean relaxation energy λ, where the two are within twofold. A capture is inverted if it releases more than the final charge's relaxation energy. Light's energies are vertical ones, between the level and that band's edge. They're given where they lie in the gap and both charges keep the carrier on the defect, and don't show that it glows. A width is at half height, for a Gaussian. It takes one vibration along the line for all those in the cell, and so is narrower than they would give wherever soft and stiff ones both take part. A cross-section is for direct capture by many phonons alone, into one final structure, and is the coefficient over √(3kT/m), with the density-of-states mass. It leaves out capture through excited or hydrogen-like states, other vibrations, Auger capture and light, so a real one can be far larger. The carrier is taken to be in its band, though many oxides trap holes by themselves. A host's atom between the sites, with an empty site beside it, has sometimes just swung aside by about 1 Å, with its bonds whole. A small v is a vacancy.", "notes_with_values_in_HSE06_unless_they_name_another_method": ["In this host HSE06 traps a hole with no defect, about 0.24 eV from its band's edge. So a defect binds one only by as much as its level is deeper than that.", "Some of these results are doubtful; see the notes after them."], "band_gap_eV": {"HSE06": 4.21, "DD-r²SCAN": 5.54, "HISS": 5.39, "r²SCAN": 3.02}, "level_above_valence_band_eV": {"HSE06": 1.16, "DD-r²SCAN": 1.98, "HISS": 1.83, "r²SCAN": 0.41}, "distance_between_the_minima_u½Å": {"HSE06": 3.01, "DD-r²SCAN": 3.23, "HISS": 3.35, "r²SCAN": 2.73}, "longest_move_of_an_atom_Å": {"HSE06": 0.23, "DD-r²SCAN": 0.25, "HISS": 0.26, "r²SCAN": 0.21}, "part_of_each_relaxation_energy_from_ions_beyond_the_cell_eV": 0.3, "states": [{"charge": 1, "net_spin_μB": 1, "structure_in_HSE06": "One Cl lies 0.41 Å from a 3-fold site of O, with 3 Ga at 2.25 to 2.43 Å, 4 O at 2.83 to 2.89 Å and 1 N at 2.87 Å. One N lies on a 4-fold site of O, with 4 Ga at 1.91 to 2.36 Å. Those two atoms are 2.87 Å apart.", "relaxation_is_a_rough_one_from_an_extended_curve_in": "r²SCAN", "relaxation_energy_eV": {"HSE06": 1.15, "DD-r²SCAN": 1.35, "HISS": 1.45, "r²SCAN": 0.86}, "phonon_energy_meV": {"HSE06": 28, "DD-r²SCAN": 29, "HISS": 29, "r²SCAN": 27}, "Huang_Rhys_factor": {"HSE06": 34.0, "DD-r²SCAN": 40.0, "HISS": 43.0, "r²SCAN": 24.0}}, {"charge": 0, "net_spin_μB": 0, "structure_in_HSE06": "One Cl lies 0.43 Å from a 3-fold site of O, with 3 Ga at 2.24 to 2.44 Å and 2 O at 2.83 Å. One N lies on a 4-fold site of O, with 4 Ga at 1.87 to 1.96 Å. Those two atoms are 2.90 Å apart.", "relaxation_energy_eV": {"HSE06": 1.51, "DD-r²SCAN": 1.65, "HISS": 1.73, "r²SCAN": 1.31}, "phonon_energy_meV": {"HSE06": 39, "DD-r²SCAN": 39, "HISS": 39, "r²SCAN": 39}, "Huang_Rhys_factor": {"HSE06": 35.0, "DD-r²SCAN": 38.0, "HISS": 40.0, "r²SCAN": 30.0}}], "electron_capture": {"reaction": "Cl_O–N_O(+1) + e⁻ → Cl_O–N_O(0)", "centre": "attractive", "energy_released_eV": {"HSE06": 3.04, "DD-r²SCAN": 3.57, "HISS": 3.56, "r²SCAN": 2.61}, "Marcus's_barrier_eV": {"HSE06": 0.55, "DD-r²SCAN": 0.71, "HISS": 0.61, "r²SCAN": 0.54}, "emitted_light_eV": {"HSE06": 1.54, "DD-r²SCAN": 1.91, "HISS": 1.83, "r²SCAN": 1.3}, "its_width_at_0_K_eV": {"HSE06": 0.58, "DD-r²SCAN": 0.59, "HISS": 0.59, "r²SCAN": 0.57}, "absorbed_light_that_frees_the_carrier_eV": {"HSE06": 4.2, "DD-r²SCAN": 4.92, "HISS": 5.0}, "doubts_on_the_cross_section": "An attractive centre often captures much faster through its hydrogen-like states.", "direct_multiphonon_cross_section_at_300_K_cm²": {"HSE06": 4.9e-20, "DD-r²SCAN": 2.4e-22, "HISS": 9.4e-22, "r²SCAN": 7.4e-19}, "its_range_among_the_hybrids_in_decades": 2.3, "in_HSE06": {"coupling_eV_per_u½Å": 0.005, "coupling_taken_at": "Cl_O–N_O(0)", "Sommerfeld_factor_at_300_K": 7.7, "coefficient_at_300_K_cm³_per_s": 1.1e-12, "cross_section_cm²": {"150 K": 6.2e-21, "450 K": 3e-19}, "its_activation_energy_near_300_K_eV": 0.11}}, "hole_capture": {"reaction": "Cl_O–N_O(0) + h⁺ → Cl_O–N_O(+1)", "centre": "neutral", "energy_released_eV": {"HSE06": 1.16, "DD-r²SCAN": 1.98, "HISS": 1.83, "r²SCAN": 0.41}, "barrier_rests_on_an_extended_curve_in": "DD-r²SCAN and r²SCAN", "barrier_on_the_curves_eV": {"HSE06": 0.0, "HISS": 0.04, "r²SCAN": 0.08}, "Marcus's_barrier_eV": {"HSE06": 0.01, "DD-r²SCAN": 0.04, "HISS": 0.01, "r²SCAN": 0.1}, "emitted_light_eV": {"DD-r²SCAN": 0.62, "HISS": 0.39}, "absorbed_light_that_frees_the_carrier_eV": {"HSE06": 2.67, "DD-r²SCAN": 3.63, "HISS": 3.56, "r²SCAN": 1.72}, "doubts_on_the_cross_section": "A value over 1.1e-14 cm² passes what s-wave scattering allows at 300 K, so it only shows that the capture is very fast.", "direct_multiphonon_cross_section_at_300_K_cm²": {"HSE06": 2.9e-14, "DD-r²SCAN": 2.1e-15, "HISS": 1.1e-14, "r²SCAN": 1.8e-15}, "its_range_among_the_hybrids_in_decades": 1.1, "in_HSE06": {"coupling_eV_per_u½Å": 0.026, "coupling_taken_at": "Cl_O–N_O(+1)", "Sommerfeld_factor_at_300_K": 1.0, "coefficient_at_300_K_cm³_per_s": 1.8e-07, "cross_section_cm²": {"150 K": 4.5e-14, "450 K": 2.1e-14}, "its_activation_energy_near_300_K_eV": -0.02}}, "agreement_between_methods": {"the_level_lies": {"in the gap's lower half": "HSE06, DD-r²SCAN, HISS and r²SCAN"}, "the_lower_barrier_on_the_curves_is": {"the hole's": "HSE06, DD-r²SCAN, HISS and r²SCAN"}, "the_electron's_capture_is": {"inverted": "HSE06, DD-r²SCAN, HISS and r²SCAN"}, "the_hole's_capture_is": {"inverted": "HSE06, DD-r²SCAN and HISS", "not inverted": "r²SCAN"}, "range_of_λ_among_the_hybrids_as_percent_of_its_mean": 17}, "atoms_in_HSE06": {"orbital_that_takes_the_carrier": "By Löwdin's projections at x = 0.5 and one k-point, which can make like atoms differ, it has 62% on N1 (mostly p) and 5% on Ga5 (mostly p), and 1% on the half of the atoms that is furthest from the defect.", "bonds_and_near_distances_that_change_most_Å_from_+1_to_0": ["Ga5–N1 2.364 → 1.957", "O2–Ga5 2.053 → 2.173", "O1–Ga5 2.056 → 2.175", "O5–Ga5 1.865 → 1.960", "O2–Ga7 2.086 → 2.018", "Ga6–O1 2.066 → 2.005"], "columns": "atom | place at x = 0, in Å from the defect's middle | move to x = 1, in Å | moments at x = 0 and 1, in μB | Bader charges likewise", "nearest_atoms": ["Cl1 | 0.50 0.00 -1.35 | 0.03 0.00 -0.01 | 0.00 0.00 | -0.65 -0.66", "N1 | -0.50 0.00 1.35 | 0.18 0.00 0.07 | 0.71 0.00 | -1.21 -1.64", "Ga1 | -1.72 0.00 2.81 | 0.08 0.00 -0.08 | 0.03 0.00 | 1.92 1.90", "Ga2 | -0.26 1.66 0.25 | 0.00 -0.05 0.05 | 0.02 0.00 | 1.98 1.96", "Ga3 | -0.25 -1.67 0.25 | 0.00 0.05 0.05 | 0.02 0.00 | 1.98 1.96", "Ga4 | -0.48 0.00 -3.37 | 0.01 -0.01 0.01 | 0.00 0.00 | 1.93 1.93", "Ga5 | 1.72 0.00 2.17 | -0.23 0.00 0.01 | 0.04 0.00 | 2.01 1.99", "O1 | 1.73 1.51 0.78 | 0.02 0.11 -0.03 | 0.02 0.00 | -1.33 -1.35", "O2 | 1.73 -1.52 0.79 | 0.02 -0.11 -0.02 | 0.02 0.00 | -1.33 -1.35", "O3 | 1.21 -1.49 3.30 | 0.02 -0.07 0.04 | 0.02 0.00 | -1.32 -1.34", "O4 | 1.22 1.49 3.30 | 0.02 0.07 0.04 | 0.02 0.00 | -1.32 -1.35", "Ga6 | 1.58 3.04 2.16 | 0.01 0.01 -0.01 | 0.00 0.00 | 2.05 2.05", "Ga7 | 1.58 -3.05 2.19 | 0.01 0.00 -0.01 | 0.00 0.00 | 2.05 2.05", "O5 | 3.55 -0.01 2.51 | -0.13 0.00 -0.03 | 0.00 0.00 | -1.34 -1.33"]}, "curves_in_HSE06": {"columns": "x | Q in u½Å | the cell's energy in eV above its own minimum, of Cl_O–N_O(+1) | of Cl_O–N_O(0). Brackets mark a point that the curve leaves out, as one charge's electrons are changing their state there or before it, and a dash one that wasn't obtained.", "points": ["-1.67 | -5.04 | 2.604 | 6.479", "-1.24 | -3.72 | 1.405 | 4.805", "-0.82 | -2.46 | 0.606 | 3.382", "-0.40 | -1.21 | 0.144 | 2.171", "0.00 | 0.00 | 0.000 | 1.210", "0.25 | 0.75 | 0.055 | 0.726", "0.50 | 1.51 | 0.217 | 0.347", "0.75 | 2.26 | 0.485 | 0.094", "1.00 | 3.01 | 0.854 | 0.000", "1.31 | 3.95 | (1.387) | 0.182", "1.55 | 4.68 | – | 0.641", "1.78 | 5.38 | – | 1.448", "2.00 | 6.03 | – | 2.658"]}, "host_crystal": {"primitive_cell_Å": ["0.0000 3.0398 0.0000", "-1.3888 0.0000 5.6410", "6.1283 -1.5199 0.0022"], "supercell_matrix": [[-2, -2, -1], [-4, 1, 0], [1, -1, -2]], "nearest_image_Å": 12.6, "means_over_directions_in_r²SCAN": {"optical_permittivity": 3.78, "static_permittivity": 11.0, "mean_longitudinal_optical_phonon_meV": 80}, "masses_of_one_band_and_valley_in_HSE06": {"electron": {"density_of_states": 0.27, "harmonic_mean": 0.27}, "hole": {"density_of_states": 3.7, "harmonic_mean": 3.6}}}, "notes_on_the_results": {"notes_with_values_in_HSE06_unless_they_name_another_method": ["This Cl_O–N_O(+1) lies 0.69 eV above the lowest that was found at that charge, which lies on site 1 of O's 3 kinds (3 Ga at a mean 1.91 Å in the crystal) and site 3 of O's 3 kinds (3 Ga at a mean 1.87 Å in the crystal). The level between the two charges' lowest states, which needs a change of site, is at 1.85 eV from the valence band's edge."]}, "run_times": ["HSE06 relaxation and search for lower electronic states in our DFT code, 4 runs (170 atoms): 21 to 37 s each on one H100.", "HSE06 in our DFT code: both charges' relaxations, the points of both curves, and the searches for lower electronic states (170 atoms): 216 s on one H100.", "HSE06 relaxation of the perfect supercell, and band edges in the primitive cell, in our DFT code (170 atoms): 19 s on one H200.", "HSE06 electron–phonon couplings with the band edges in our DFT code (170 atoms): 181 s on one H100.", "DD-r²SCAN in our DFT code: both charges' relaxations, the points of both curves, and the searches for lower electronic states (170 atoms): 304 s on one H100.", "DD-r²SCAN relaxation of the perfect supercell, and band edges in the primitive cell, in our DFT code (170 atoms): 17 s on one H200.", "HISS in our DFT code: both charges' relaxations, the points of both curves, and the searches for lower electronic states (170 atoms): 284 s on one H100.", "HISS relaxation of the perfect supercell, and band edges in the primitive cell, in our DFT code (170 atoms): 51 s on one H200.", "r²SCAN in our DFT code: both charges' relaxations, the points of both curves, and the searches for lower electronic states (170 atoms): 1,179 s on 32 vCPUs (Intel Xeon 6975P-C).", "r²SCAN relaxation of the perfect supercell, and band edges in the primitive cell, in our DFT code (170 atoms): 20 s on 32 vCPUs (AMD EPYC)."]}